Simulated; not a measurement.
{"material": "amorphous SiO₂/largely crystalline HfO₂ with an oxide layer of 50% B and 50% Zr", "family": "dipole layers between amorphous silica and largely crystalline hafnia", "design": {"dopant": "B", "codopant": "Zr", "share": 50}, "added_cations_1e14_per_cm2": {"B": 3.63, "Zr": 3.63}, "method": "Learned potentials made this structure. NEP89 quenched the two films, and PET-MAD relaxed them, and then, with every mass set to 25 u, melted the middle of the stack at 5000 K, held it at 3200 K for 4.5 ps, cooled it to 1400 K in 9 ps and then to 100 K, and relaxed it. r²SCAN at 500 eV (PAW, Γ point, dipole correction) then relaxed it for up to 12 steps, towards 0.12 eV/Å. Atoms tagged 0 stayed where the potentials put them, and those tagged 2 moved as one body. The undoped stacks' and crystalline oxides' values were calculated beforehand in the DFT code, with the same PAW files. A threshold shift is the vacuum step of a blank, which is the same stack with a layer of HfO₂, less this stack's.", "check_against_measurements": "This method missed its check: for six elements, differences between mean shifts were 0.32 V off, where 0.25 was allowed and predicting no change gives 0.44. That supports a large change's direction, and not its size. The other quantities are unchecked. No measured shift was compared for B. No measured shift was compared for Zr.", "limits": "There is no silicon channel, gate metal or fixed charge, and the layer was put at the interface by hand. The potentials have no explicit long-range electrostatics. PET-MAD's energies favour large dipoles more than r²SCAN's do, so it probably exaggerates differences between layers. The slab's free faces can set its gap. The melt's height is fixed by an assumed volume for each oxide, which the added thickness mostly repeats.", "note": "This is one small glass. Its step scatters from glass to glass by 0.6 to 1.2 V, depending on the layer, so only the mean of many is a prediction. A state's shares are as the DFT code divides it among the atoms, and another division would give other shares.", "zero_of_the_shifts": "The blank only adds HfO₂ to HfO₂, which should shift nothing, yet its vacuum step lies 0.26 ± 0.05 V from that of the stack with no layer, for an unknown cause. So the zero of these shifts is unsure by about that much, and those from the blank were mostly more negative than the measured ones. This layer's mean shift is negative from the blank and positive from the stack with no layer, so the calculation doesn't show which way it moves a threshold.", "threshold_shift_of_all_cells_V": {"mean": -0.126, "standard_error": 0.064, "cells": 127, "mean_from_the_stack_with_no_layer": 0.138}, "r2SCAN": {"vacuum_step_hafnia_less_silica_eV": -1.308, "slab_gap_eV": 4.241, "highest_filled_state_shares": {"O": 0.94, "Si": 0.0, "Hf": 0.05, "B": 0.0, "Zr": 0.01}, "lowest_empty_state_shares": {"O": 0.46, "Si": 0.0, "Hf": 0.29, "B": 0.01, "Zr": 0.24}, "threshold_shift_V": -0.211, "largest_force_left_eV_per_angstrom": 0.076, "dopants": {"B": {"effective_coordination_number": 2.93, "oxygen_bond_angstrom": 1.374, "share_of_its_oxygens_on_Si": 0.33, "share_of_its_oxygens_on_Hf": 0.5}, "Zr": {"effective_coordination_number": 5.2, "oxygen_bond_angstrom": 2.073, "share_of_its_oxygens_on_Si": 0.05, "share_of_its_oxygens_on_Hf": 0.8}}, "Si_O_Si_bridges": 44, "oxygens_on_one_Si": 8, "O_O_bonds": 0}, "structure_from_the_learned_potentials": {"cell_angstrom": [10.5, 10.5, 29.0], "elements": "O Si O Si O O O Si O O Si Si O O Si Si O Si O Si O O O O O O Si O O Si Si O Si O O O O O O O O O Si O Si Si Si Si O O O O O O O O Si Si O O O O Si Si O O Si O O O O Si O O Hf O Hf O O O O O O O Hf Hf O Hf O O O O O O O O O O O Hf O Hf O O O Hf Hf O Hf O Hf O O O O Hf O O O O O Hf Hf Hf O Hf O Hf O O O O O Hf Hf O Hf Hf Hf O Hf O Hf O O O O B O Zr O Zr Zr O B B O O B O Zr O O O O O", "tags": "1001101011100111000101100011100111001000000110010111100010001011001111101211211111111112221221112222222121112221222121212221111122212112222111221111111111111111111111", "positions_angstrom": [[5.113, 1.345, 12.164], [8.084, 5.656, 6.581], [2.458, 1.23, 7.778], [9.069, 0.445, 11.966], [4.138, 6.155, 9.918], [4.621, 7.228, 5.486], [2.63, 3.092, 9.76], [8.967, 0.831, 7.166], [3.854, 7.315, 12.305], [5.237, 8.573, 10.514], [1.771, 2.481, 10.984], [7.81, 8.662, 6.783], [7.625, 8.585, 8.416], [8.24, 6.442, 10.613], [3.169, 6.274, 11.214], [6.498, 9.066, 9.545], [8.011, 5.58, 8.21], [2.859, 3.557, 5.748], [8.404, 7.239, 6.254], [7.984, 7.648, 11.633], [5.014, 1.647, 7.224], [3.654, 0.93, 14.372], [0.734, 3.674, 11.337], [6.356, 9.006, 6.151], [0.539, 3.223, 7.946], [4.599, 8.04, 7.95], [6.406, 1.884, 11.364], [9.183, 4.166, 10.024], [6.589, 7.454, 12.5], [5.016, 5.669, 5.9], [3.93, 6.607, 8.376], [7.613, 8.952, 10.746], [1.239, 7.37, 9.223], [3.018, 4.87, 11.954], [9.648, 1.973, 6.217], [4.716, 5.544, 7.478], [1.279, 1.065, 10.285], [10.43, 6.488, 8.934], [6.643, 5.344, 5.816], [5.637, 10.237, 8.74], [2.336, 6.854, 8.134], [2.965, 3.714, 7.36], [6.07, 1.26, 8.371], [7.503, 0.719, 11.617], [5.213, 8.236, 12.104], [10.417, 3.417, 6.427], [4.815, 8.59, 6.42], [10.063, 8.67, 13.656], [9.85, 0.458, 8.46], [9.885, 10.042, 10.89], [9.314, 7.766, 12.508], [2.704, 2.499, 12.294], [1.794, 6.975, 10.712], [3.967, 4.629, 5.154], [7.546, 1.38, 7.724], [0.984, 8.976, 9.026], [5.008, 0.558, 13.589], [3.644, 0.997, 6.635], [3.87, 9.921, 6.205], [9.304, 4.615, 6.197], [3.941, 3.776, 13.821], [1.226, 3.705, 5.445], [9.046, 5.686, 9.441], [9.648, 3.548, 11.461], [8.76, 9.914, 6.378], [3.258, 1.998, 5.389], [0.312, 10.375, 9.624], [4.857, 9.425, 13.175], [6.06, 2.078, 9.779], [8.912, 4.36, 12.666], [9.399, 10.176, 13.368], [2.073, 2.758, 8.312], [4.878, 7.4, 20.127], [3.22, 9.116, 22.025], [10.469, 6.619, 16.248], [10.004, 10.164, 18.144], [1.468, 8.001, 22.31], [5.882, 5.603, 18.956], [1.415, 10.464, 19.921], [3.408, 2.454, 18.187], [8.629, 7.824, 20.195], [9.062, 0.494, 16.136], [8.382, 10.437, 19.987], [9.568, 7.91, 15.041], [3.235, 1.2, 19.754], [5.054, 3.854, 18.403], [10.354, 2.39, 18.186], [10.219, 0.088, 23.413], [8.467, 4.186, 23.839], [4.966, 4.185, 23.846], [10.123, 7.622, 17.979], [8.47, 1.38, 23.788], [1.47, 9.44, 23.837], [6.416, 7.923, 18.392], [10.383, 4.774, 17.021], [1.925, 2.799, 16.266], [10.218, 9.116, 22.024], [8.467, 9.438, 23.839], [4.968, 6.628, 23.789], [3.22, 5.336, 23.415], [10.215, 1.338, 21.828], [3.22, 0.085, 23.416], [1.465, 6.63, 23.782], [5.007, 10.498, 19.617], [1.464, 1.381, 23.785], [10.179, 1.156, 19.781], [10.049, 6.349, 19.757], [6.812, 2.53, 18.224], [6.718, 0.086, 23.415], [3.221, 3.866, 22.024], [8.466, 2.75, 22.313], [8.543, 2.479, 20.112], [6.714, 3.867, 22.026], [3.22, 1.339, 21.833], [4.969, 9.437, 23.842], [2.972, 1.12, 16.217], [6.713, 6.59, 21.833], [6.989, 10.337, 17.824], [6.716, 9.117, 22.023], [1.016, 10.449, 16.446], [10.218, 6.588, 21.829], [8.467, 8.001, 22.313], [6.717, 5.335, 23.417], [1.482, 9.149, 18.424], [8.066, 3.056, 16.16], [8.302, 8.946, 18.634], [1.342, 7.796, 20.103], [2.974, 6.531, 19.648], [1.471, 4.188, 23.839], [3.219, 6.589, 21.831], [4.972, 1.38, 23.791], [8.681, 5.182, 19.072], [8.47, 6.627, 23.783], [7.133, 1.324, 16.221], [8.747, 3.559, 17.951], [10.219, 3.864, 22.024], [4.968, 7.999, 22.314], [1.47, 2.75, 22.312], [10.219, 5.336, 23.412], [1.185, 8.627, 13.654], [6.728, 1.174, 19.73], [1.534, 2.507, 20.095], [4.967, 2.749, 22.316], [6.717, 1.341, 21.831], [5.028, 0.867, 16.766], [3.341, 4.973, 18.402], [9.582, 1.972, 11.852], [3.221, 3.708, 12.697], [2.997, 10.487, 18.066], [4.886, 9.559, 17.721], [3.134, 7.968, 18.274], [2.982, 8.07, 14.631], [1.621, 3.653, 18.053], [6.922, 3.311, 11.912], [5.803, 6.932, 19.201], [7.555, 4.155, 12.82], [3.699, 9.269, 15.973], [5.008, 2.558, 20.181], [10.183, 0.136, 16.749], [1.206, 5.284, 19.496], [5.18, 4.926, 14.784], [1.771, 7.001, 15.879], [6.872, 4.789, 13.776], [5.309, 3.996, 16.483], [6.366, 0.854, 14.441], [4.402, 6.702, 14.886]]}, "structure_after_r2SCAN": {"cell_angstrom": [10.5, 10.5, 29.0], "elements": "O Si O Si O O O Si O O Si Si O O Si Si O Si O Si O O O O O O Si O O Si Si O Si O O O O O O O O O Si O Si Si Si Si O O O O O O O O Si Si O O O O Si Si O O Si O O O O Si O O Hf O Hf O O O O O O O Hf Hf O Hf O O O O O O O O O O O Hf O Hf O O O Hf Hf O Hf O Hf O O O O Hf O O O O O Hf Hf Hf O Hf O Hf O O O O O Hf Hf O Hf Hf Hf O Hf O Hf O O O O B O Zr O Zr Zr O B B O O B O Zr O O O O O", "tags": "1001101011100111000101100011100111001000000110010111100010001011001111101211211111111112221221112222222121112221222121212221111122212112222111221111111111111111111111", "positions_angstrom": [[5.06, 1.369, 12.124], [8.084, 5.656, 6.581], [2.458, 1.23, 7.778], [9.02, 0.451, 11.933], [4.132, 6.156, 9.92], [4.621, 7.228, 5.486], [2.617, 3.095, 9.761], [8.967, 0.831, 7.166], [3.836, 7.332, 12.297], [5.224, 8.58, 10.502], [1.751, 2.479, 10.977], [7.81, 8.662, 6.783], [7.625, 8.585, 8.416], [8.22, 6.442, 10.606], [3.157, 6.292, 11.208], [6.491, 9.065, 9.541], [8.011, 5.58, 8.21], [2.859, 3.557, 5.748], [8.404, 7.239, 6.254], [7.95, 7.644, 11.627], [5.014, 1.647, 7.224], [3.553, 0.938, 14.321], [0.712, 3.668, 11.335], [6.356, 9.006, 6.151], [0.539, 3.223, 7.946], [4.599, 8.04, 7.95], [6.366, 1.913, 11.349], [9.175, 4.169, 10.004], [6.553, 7.462, 12.492], [5.016, 5.669, 5.9], [3.93, 6.607, 8.376], [7.601, 8.957, 10.747], [1.237, 7.374, 9.217], [2.97, 4.895, 11.949], [9.648, 1.973, 6.217], [4.716, 5.544, 7.478], [1.273, 1.054, 10.291], [10.43, 6.488, 8.934], [6.643, 5.344, 5.816], [5.637, 10.237, 8.74], [2.336, 6.854, 8.134], [2.965, 3.714, 7.36], [6.07, 1.26, 8.371], [7.458, 0.737, 11.582], [5.186, 8.261, 12.096], [10.417, 3.417, 6.427], [4.815, 8.59, 6.42], [9.984, 8.695, 13.652], [9.85, 0.458, 8.46], [9.86, 10.045, 10.876], [9.276, 7.758, 12.51], [2.685, 2.519, 12.283], [1.785, 6.995, 10.708], [3.967, 4.629, 5.154], [7.546, 1.38, 7.724], [0.984, 8.976, 9.026], [4.927, 0.596, 13.555], [3.644, 0.997, 6.635], [3.87, 9.921, 6.205], [9.304, 4.615, 6.197], [3.981, 3.791, 13.76], [1.226, 3.705, 5.445], [9.041, 5.695, 9.44], [9.625, 3.54, 11.438], [8.76, 9.914, 6.378], [3.258, 1.998, 5.389], [0.305, 10.371, 9.622], [4.846, 9.462, 13.149], [6.046, 2.104, 9.76], [8.887, 4.352, 12.638], [9.328, 10.189, 13.34], [2.073, 2.758, 8.312], [4.76, 7.401, 20.063], [3.07, 9.192, 21.984], [10.329, 6.682, 16.238], [9.863, 10.253, 18.119], [1.318, 8.078, 22.27], [5.798, 5.663, 18.818], [1.277, 10.548, 19.879], [3.269, 2.532, 18.154], [8.478, 7.911, 20.153], [8.905, 0.562, 16.118], [8.239, 10.515, 19.971], [9.444, 7.995, 15.044], [3.082, 1.28, 19.71], [4.92, 3.91, 18.357], [10.222, 2.459, 18.145], [10.069, 0.164, 23.373], [8.318, 4.262, 23.799], [4.816, 4.262, 23.806], [9.98, 7.713, 17.944], [8.32, 1.456, 23.748], [1.321, 9.516, 23.796], [6.286, 8.003, 18.341], [10.252, 4.833, 16.99], [1.818, 2.873, 16.218], [10.068, 9.192, 21.983], [8.317, 9.514, 23.798], [4.818, 6.705, 23.749], [3.07, 5.412, 23.375], [10.066, 1.415, 21.788], [3.07, 0.161, 23.375], [1.315, 6.706, 23.742], [4.845, 10.577, 19.591], [1.314, 1.458, 23.745], [10.035, 1.234, 19.744], [9.913, 6.449, 19.72], [6.677, 2.595, 18.195], [6.569, 0.162, 23.375], [3.071, 3.942, 21.984], [8.317, 2.826, 22.273], [8.401, 2.558, 20.062], [6.564, 3.943, 21.985], [3.07, 1.415, 21.793], [4.819, 9.513, 23.802], [2.848, 1.189, 16.16], [6.563, 6.666, 21.793], [6.834, 10.428, 17.825], [6.566, 9.194, 21.983], [0.865, 10.507, 16.404], [10.068, 6.664, 21.788], [8.317, 8.077, 22.272], [6.567, 5.411, 23.377], [1.349, 9.237, 18.378], [7.929, 3.145, 16.138], [8.168, 9.039, 18.605], [1.202, 7.885, 20.065], [2.833, 6.61, 19.61], [1.321, 4.264, 23.798], [3.07, 6.665, 21.791], [4.822, 1.456, 23.751], [8.561, 5.27, 19.036], [8.32, 6.703, 23.742], [6.983, 1.42, 16.214], [8.62, 3.64, 17.932], [10.07, 3.94, 21.983], [4.818, 8.075, 22.274], [1.32, 2.826, 22.271], [10.069, 5.412, 23.372], [1.105, 8.629, 13.656], [6.581, 1.241, 19.698], [1.39, 2.597, 20.059], [4.818, 2.825, 22.275], [6.567, 1.417, 21.791], [4.882, 0.926, 16.726], [3.224, 5.041, 18.398], [9.55, 1.97, 11.822], [3.209, 3.729, 12.666], [2.852, 10.573, 18.014], [4.747, 9.627, 17.704], [3.013, 8.068, 18.263], [2.881, 8.071, 14.647], [1.485, 3.731, 18.009], [6.874, 3.328, 11.926], [5.688, 6.979, 19.118], [7.528, 4.176, 12.812], [3.583, 9.301, 15.95], [4.868, 2.638, 20.141], [10.037, 0.208, 16.721], [1.064, 5.39, 19.412], [5.165, 4.957, 14.764], [1.635, 7.079, 15.926], [6.875, 4.849, 13.769], [5.166, 3.956, 16.424], [6.262, 0.932, 14.422], [4.295, 6.698, 14.897]]}, "run_times": ["melt and quench of 2 cells with the learned potential PET-MAD, 64 runs (166 atoms): 2,030 to 6,661 s each on 4 vCPUs (AMD EPYC, Intel Xeon).", "r²SCAN relaxation, 127 runs (166 atoms): 93 to 760 s each on 16 vCPUs (AMD EPYC, Intel Xeon).", "HSE06 single point, 4 runs (166 atoms): 392 to 608 s each on 16 vCPUs (AMD EPYC)."]}